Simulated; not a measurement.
{"formula": "BaSrRhZn", "space_group": "R3m", "property": "one free layer's structure and bands, and the energy to peel it off the crystal", "method": {"name": "r²SCAN+rVV10", "program": "dft", "known_error": "Layers with moments or a Hubbard U are all but untested against measurement, and in our tests of r²SCAN+rVV10 on others its exfoliation energies lay within the wide scatter of measurements for three crystals and 35% under the one measurement for a fourth, and of gapless layers only graphene has been compared, whose work function it put 0.3 eV too low."}, "notes": ["The layer is polar, so its work functions are for its lower face and then its upper one, by the heights in its structure.", "The layer's values leave out spin–orbit coupling.", "r²SCAN can give a metal moments that the real one lacks, so the layer's may be false, and so may the bands that it has with them.", "The layer was relaxed with about 14 Å of vacuum between its images, keeping its symmetry, and wasn't tested for distortions or unstable vibrations. Its cell is converged to about 0.3% by its stress, with any steps made between relaxations in fixed cells.", "The space group and the ground state are the bulk crystal's, as are the sizes of the errors in the later notes, though their warnings about the method hold for the layer too."], "caution": "Some of these results are doubtful; see the notes after them.", "values": {"exfoliation_energy_meV_per_Å2": 36.9, "exfoliation_energy_meV_per_atom": 152, "layer_band_gap_eV": 0.0, "layer_states_at_fermi_level_per_eV_per_atom": 0.65, "layer_work_function_eV": [2.7, 2.71], "layer_step_in_vacuum_level_eV": 0.01, "layer_magnetic_order": "ferromagnetic", "layer_net_moment_μB_per_formula_unit": 0.32, "layer_thickness_between_outermost_nuclei_Å": 4.0, "layer_strain_when_freed_percent": 0.7, "layer_spacing_in_the_crystal_Å": 8.2, "shortest_contact_between_layers_Å": 4.81}, "structure": {"free_layer": {"layer_group_in_its_standard_setting": "p3m1", "cell": {"a": 4.398, "b": 4.398, "gamma": 120.0}, "columns": ["element", "x", "y", "height_Å"], "atoms": [["Ba", 0.0, 0.0, -2.001], ["Sr", 0.0, 0.0, 2.001], ["Rh", 0.6667, 0.3333, 0.058], ["Zn", 0.3333, 0.6667, 0.107]], "relaxed_in": "r²SCAN+rVV10"}, "bulk_crystal": {"cell": {"a": 4.367, "c": 24.611}, "sites": [["Ba", "3a", 0, 0, 0], ["Sr", "3a", 0, 0, 0.1671], ["Rh", "3a", 0, 0, 0.7522], ["Zn", "3a", 0, 0, 0.4211]], "relaxed_in": "r²SCAN+rVV10", "starting_structure": "a calculated one from the Alexandria database"}}, "ground_state": {"method": "r²SCAN+rVV10", "program": "dft", "energy_above_hull_meV_per_atom": 4, "magnetic_order": "none"}, "notes_on_the_results": {"notes": ["Those differ slightly, which adds to the error of any difference between the runs, and can by itself fail a check.", "Unlike the crystal, the free layer has moments, from a start with parallel spins, which alone was tried.", "The shortest contact between the crystal's layers is Ba–Sr, which may be partly a chemical bond, unlike those in the van der Waals crystals of our tests."]}, "run_times": {"this_property": ["r²SCAN+rVV10 single point, 3 runs (4 atoms, 1,352 k-points): 48 to 55 s each on 4 vCPUs (AMD EPYC), summing to 2.5 min.", "r²SCAN+rVV10 single point (4 atoms, 1,352 k-points): 25 s on 16 vCPUs (AMD EPYC).", "r²SCAN+rVV10 single point, 4 runs (4 atoms, 169 k-points, cell with vacuum): from 27 s to 2.4 min (spin-polarised) on 4 vCPUs (AMD EPYC), summing to 6.5 min.", "r²SCAN+rVV10 relaxation in a fixed cell, 3 runs (4 atoms, 169 k-points, spin-polarised, cell with vacuum): from 62 s (3 steps) to 84 s (4 steps) on 16 vCPUs (AMD EPYC), summing to 3.8 min.", "r²SCAN+rVV10 single point with band energies, 5 runs (4 atoms, 169 k-points, spin-polarised, cell with vacuum): from 50 s to 80 s (both of those: bands at 111 k-points) on 16 vCPUs (AMD EPYC), summing to 5.8 min.", "Together these used 3.3 vCPU-hours."]}}